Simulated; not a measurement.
{"property": "migration barrier, by several methods", "host": "SiC", "host_structure": "4H", "defect": "interstitial Co", "charge": 0, "unpaired_electrons": 1, "definition": "The highest point of the lowest path that was found on which the guest can travel without end in at least one direction, counted from the defect's lowest form (a form is a relaxed local minimum), at a fixed charge and spin. As for diffusion in equilibrium, the path needn't pass through that form, though a guest that starts there has to get out of it first. The guest may take a host atom's site while that atom stays beside it (within 3.3 Å for the lowest form, unless the path has a lower one, and about 4.7 Å on the way, or 0.3 Å more in the larger cell). It leaves out the energy to form the defect, and any trapping at others. That path is r²SCAN's, for travel within the (0 0 1) plane. A rough first look in r²SCAN tried the charges +3, +2, +1 and 0. This one was taken as the lowest of those over part of the gap. It needn't be the stable one at a given Fermi level.", "in_every_method": "The structures are r²SCAN's, in fixed supercells on the host's r²SCAN lattice, and the other methods' values are at those. A method shares the doubts of those that it builds on. There is no zero-point, thermal or spin–orbit term, and the two functionals have no added dispersion term. The number of unpaired electrons is held.", "check_against_measurements": "Only the two functionals were set against measurements of anything like this defect. The search can miss a lower form or path, which no later method would mend, and a measured barrier can include trapping or be along a harder direction.", "methods": [{"method": "r²SCAN", "program": "dft", "how": "Plane-wave PAW DFT, on the host's r²SCAN lattice, with the supercell fixed and all atoms free. Forms were relaxed from many starts and joined by climbing-image elastic bands, in r²SCAN at 420 eV, in 96 sites with one mean-value k-point. The search then went on from its low forms and hops in 400 sites with one mean-value k-point. In all it took 168 relaxations and 107 bands in r²SCAN. r²SCAN's barrier is from single points on the deciding structures, at 520 eV with 2×2×2 k-points. Those runs were made earlier, and aren't among the times below.", "known_error": "It missed 10 loosely measured barriers of interstitials, most in nitrides, by 0.43 eV on average (at worst 1.15 too low).", "barrier_eV": 1.86}, {"method": "HSE06", "program": "dft", "how": "r²SCAN's value, plus the change from r²SCAN to HSE06 in self-consistent single points, in 96 sites at 520 eV with one mean-value k-point.", "known_error": "With its own structures it did about as well as r²SCAN on those.", "barrier_eV": 1.77}, {"method": "RPA+ on r²SCAN's orbitals", "program": "dft", "how": "r²SCAN's value, plus the change from r²SCAN to exact exchange with random-phase correlation and a local short-range correction, evaluated once on r²SCAN's orbitals. That is for the whole cell of 96 sites at 500 eV, without the cores' correlation, at the one k-point (½, ½, 0).", "known_error": "It wasn't checked on this sort of defect, and was no nearer than r²SCAN to other guests' measured barriers. Another k-point moved its change by up to 0.24 eV in a test with a small gap, and by 0.03 or less in four others.", "barrier_eV": 1.99, "each_run_with_its_scf": ["16.2 minutes on 32 vCPUs, with 22 GiB", "16.3 minutes on 32 vCPUs, with 22 GiB"]}, {"method": "RPA+ on HSE06's orbitals", "program": "dft", "how": "HSE06's value, plus the change from HSE06 to exact exchange with random-phase correlation and a local short-range correction, evaluated once on HSE06's orbitals. That is for the whole cell of 96 sites at 500 eV, without the cores' correlation, at the one k-point (½, ½, 0).", "known_error": "It wasn't checked on this sort of defect, and was no nearer than r²SCAN to other guests' measured barriers. Other k-points moved its change by up to 0.05 eV in five hops in Si and Ge.", "barrier_eV": 1.95, "each_run_with_its_scf": ["19.2 minutes on 32 vCPUs, with 29 GiB", "20.5 minutes on 32 vCPUs, with 29 GiB"]}, {"method": "CCSD(T) embedded in RPA+", "program": "dft", "how": "The value in RPA+ on HSE06's orbitals, plus the change when coupled cluster with singles, doubles and perturbative triples replaces it for 65 electrons on and around 1 Co, 6 C and 7 Si, in the same cell and at the same k-point. It keeps about 8 to 11 virtual natural orbitals for each occupied one, with an MP2 correction for more. The rest of the crystal stays in RPA+.", "known_error": "It wasn't checked on this sort of defect, and was no nearer than r²SCAN to other guests' measured barriers. A larger region or more virtual orbitals moved it by up to 0.03 eV in five simple closed-shell hops.", "barrier_eV": 2.19, "each_run_with_its_scf_and_rpa": ["59.4 minutes on 60 vCPUs, with 63 GiB", "150.9 minutes on 60 vCPUs, with 64 GiB"]}], "warnings_in_those_runs": {"correlation_precision": "With these settings, the correlated method runs partly below double precision."}, "structures": {"about": "r²SCAN's places in the smaller cell, in Å, of the atoms near the change, at the minimum and then at the saddle, where like atoms are paired by nearness. The saddle needn't lie beside the minimum, so the arrows needn't show a single hop, and an atom's periodic image may be nearer to the guest than the place that is shown. A star marks CCSD(T)'s region.", "unit_cell_ang": [[3.078, 0.0, 0.0], [-1.539, 2.665, 0.0], [0.0, 0.0, 10.077]], "supercell_ang": [[0.0, 0.0, 10.077], [0.0, 10.661, 0.0], [-9.233, -5.33, 0.0]], "atoms": ["Co* 0.00 0.00 0.00 → 0.11 -1.04 2.18", "C* -0.04 -1.85 0.50 → -0.12 -1.76 0.43", "C* 1.53 -0.85 3.08 → 1.80 -0.71 3.01", "C* 1.62 0.99 0.55 → 1.58 1.01 0.47", "C* -1.64 0.97 0.53 → -1.58 0.96 0.50", "Si* -0.01 -1.75 3.67 → -0.20 -1.93 3.92", "C* -1.56 -0.85 3.08 → -1.66 -0.86 3.09", "Si* 1.61 -0.84 1.22 → 1.82 -0.71 1.11", "C* -0.02 0.03 -2.06 → -0.01 0.06 -1.98", "Si* -1.62 -0.86 1.22 → -1.69 -0.82 1.04", "Si* 0.00 1.87 1.21 → -0.01 1.79 1.15", "Si* -0.01 -1.81 -1.43 → -0.01 -1.73 -1.38", "Si* 1.57 0.95 -1.39 → 1.54 0.95 -1.39", "Si* -1.60 0.96 -1.40 → -1.56 0.94 -1.38", "Si -0.01 -3.55 1.16 → -0.04 -3.50 1.16", "C -0.01 -3.53 3.06 → -0.04 -3.59 3.10", "Si 1.54 0.94 3.68 → 1.58 0.97 3.69", "C -0.01 1.82 3.07 → 0.00 1.79 3.05", "Si -1.56 0.94 3.68 → -1.57 0.93 3.69"]}, "run_times": ["r²SCAN single point, in the DFT code, 2 runs (97 atoms): 14 to 18 s each on 16 vCPUs (AMD EPYC).", "HSE06 single point, in the DFT code, 2 runs (97 atoms): 96 to 118 s each on 16 vCPUs (AMD EPYC).", "RPA+ single point on r²SCAN's orbitals, in the DFT code, 2 runs (97 atoms): 976 to 979 s each on 32 vCPUs (AMD EPYC).", "RPA+ single point on HSE06's orbitals, in the DFT code, 2 runs (97 atoms): 1,155 to 1,231 s each on 32 vCPUs (AMD EPYC).", "CCSD(T) within RPA+ single point on HSE06's orbitals, in the DFT code, 2 runs (97 atoms): 3,563 to 9,055 s each on 60 vCPUs (AMD EPYC, Intel Xeon)."]}